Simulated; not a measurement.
{"reaction": "Si(tBu)F3 → SiHF3 + Me2C=CH2", "what": "β-Hydride elimination from tBu in (tert-butyl)trifluorosilane, in the gas", "ligands": {"tBu": "tert-butyl"}, "about": "Each species is calculated as one uncharged molecule in vacuum, in its lowest form found, whatever its form in a real solid, liquid or vapour. Molecules are chosen to fill series, and some have never been made.", "series": ["β-Hydride elimination from X in SiF3X, in the gas", "β-Hydride elimination from tBu in Si(tBu)Z3, in the gas"], "method": {"program": "The DFT code, in Gaussian basis sets, with all electrons and scalar relativity (X2C).", "structures": "Shapes, conformers and spins were searched with the learned potential OrbMol-v2. The lowest few of each spin were then relaxed in PBE0-D3(BJ), which also gave the harmonic vibrations. That used x2c-TZVPPall on C and H, and the energies' basis on other atoms.", "energies": "Single points on those structures, each with a search for lower electronic states, in x2c-TZVPPall (quadruple zeta from K on) with added diffuse functions, and with no counterpoise correction. Open shells are unrestricted, and so is a singlet where that lowers it. Each species has the spin that is lowest in ωB97M-V, which is the main method. ωB97M(2) is a double hybrid.", "CCSD(T)": "On restricted Hartree–Fock orbitals, in x2c-TZVPPall, plus MP2's change on going to x2c-QZVPPall with added diffuse functions. Hf to Hg instead have cc-pwCVTZ-PP and cc-pwCVQZ-PP, with core potentials. The valence is correlated, with any shells just under it, and the rest is frozen. It isn't extrapolated to a complete basis.", "thermal_terms": "An ideal gas at 1 bar, of rigid rotors with PBE0-D3(BJ)'s unscaled harmonic vibrations. The entropy of modes under about 100 cm⁻¹ is damped by Grimme's formula. Only one conformer counts, so entropies and free energies of floppy molecules are rough. All the methods share these terms, and the spin–orbit shift.", "charges_and_bond_orders": "Intrinsic charges and spin populations come from the DFT code's own form of intrinsic atomic orbitals, and bond orders are Wiberg–Mayer indices in similar orbitals.", "spin_orbit_coupling": "Only degenerate radicals' first-order lowering is counted, from their PBE0 orbitals, or for a free atom from the DFT code's built-in PBE atom."}, "check_against_measurements": "This kind of step is unchecked, as the check had no such case. On 16 measured enthalpies of reductive elimination (of H2, CH4, SiH4 or a halogen, mostly from groups 13 and 14), ωB97M-V is off by a mean of 11 kJ/mol (3.7%), and passes the marks that were set beforehand.", "check_of_the_search": "Of 139 random reactions that were searched again, with 2.5 times the effort and other random starts, 0 of 263 species and 2 of 32 saddles came out over 4 kJ/mol lower. The largest fall in a barrier was 41 kJ/mol (13%). The reaction enthalpies moved by a mean of 0.1 kJ/mol (0.04%). That leaves out 1 whose repeat hadn't ended.", "products_less_reactants": {"enthalpy_at_298_K_kJ_per_mol": {"ωB97M-V": 120.0, "PBE0-D3(BJ)": 126.8, "r²SCAN-D4": 120.2, "ωB97M(2)": 118.4, "CCSD(T)": 113.2}, "agreement": "The 5 values agree on its sign. They span 14 kJ/mol, or 11% of ωB97M-V's.", "its_parts_kJ_per_mol": {"ωB97M-V electronic energy": 133.5, "spin–orbit shift": 0.0, "PBE0-D3(BJ) zero-point energy": -14.2, "heating to 298 K": 0.7}, "PBE0-D3(BJ)_entropy_at_298_K_J_per_mol_K": 175, "ωB97M-V_Gibbs_energy_at_1_bar_kJ_per_mol": {"298 K": 68, "500 K": 32, "700 K": -4}, "D3(BJ)_dispersion's_part_of_PBE0's_value_kJ_per_mol": 14.3}, "barrier": {"path": "One step, in the reactant's spin, in which a hydrogen moves from the ligand's β carbon to the centre, through a four-membered ring. No other mechanism was searched, and one may be faster.", "search": "It's the lowest found in 16 tries with the learned potential OrbMol-v2, refined in PBE0-D3(BJ). Only the potential's own saddle, which lies close by, was followed downhill to both sides.", "check_against_measurements": "This reaction counts as unchecked, as the check had too few cases like it. A check on 9 measured activation energies (of β-hydride elimination from alkyls of B, Al and Ga, and of the decay of SiH4, Si2H6 and GeH4) missed its marks, as only 5 gave a saddle in PBE0. With ωB97M-V added for such saddles, 9 of the same cases give one, and ωB97M-V is off by a mean of 10 kJ/mol (6.3%), and most on Si2H6, whose saddle lies under its products. Its changes between like molecules are 83% off, and too few are clear for a verdict.", "from_the_separate_reactants_to_the_saddle_without_tunnelling": {"enthalpy_at_298_K_kJ_per_mol": {"ωB97M-V": 342.8, "PBE0-D3(BJ)": 332.3, "r²SCAN-D4": 322.6, "ωB97M(2)": 351.7, "CCSD(T)": 354.2}, "agreement": "The 5 values agree on its sign. They span 32 kJ/mol, or 9% of ωB97M-V's.", "its_parts_kJ_per_mol": {"ωB97M-V electronic energy": 354.1, "spin–orbit shift": 0.0, "PBE0-D3(BJ) zero-point energy": -10.0, "heating to 298 K": -1.3}, "PBE0-D3(BJ)_entropy_at_298_K_J_per_mol_K": 3, "ωB97M-V_Gibbs_energy_at_1_bar_kJ_per_mol": {"298 K": 342, "500 K": 342, "700 K": 342}, "D3(BJ)_dispersion's_part_of_PBE0's_value_kJ_per_mol": -0.3}, "saddle_in_PBE0-D3(BJ)": {"imaginary_wavenumber_cm⁻¹": 656, "breaking": [{"bond": "C–H", "length_Å": 1.752, "order": 0.2}, {"bond": "Si–C", "length_Å": 2.099, "order": 0.38}], "forming": [{"bond": "Si–H", "length_Å": 1.579, "order": 0.5}], "moving_hydrogen's_intrinsic_charge_e": -0.17, "centre's_intrinsic_charge_e": 1.79, "atoms_Å": "Si 0.000 0.000 0.000; C 1.584 -1.241 2.128; C 1.300 0.158 1.641; C 0.662 1.098 2.633; C 2.007 0.671 0.556; H 2.319 -1.207 2.938; H 1.982 -1.880 1.338; H 0.679 -1.709 2.515; H 0.427 2.068 2.191; H 1.344 1.266 3.473; H -0.261 0.677 3.029; H 2.740 0.067 0.034; H 2.081 1.740 0.395; H 1.097 0.636 -0.941; F -1.094 -0.650 1.008; F -0.878 1.310 -0.296; F 0.166 -1.338 -0.870"}}, "rates": {"method": "Transition-state theory for this one path, with no tunnelling or recrossing. It's capped where the step or its reverse would outrun the collisions of hard spheres 5 Å across. It's the forward rate alone, in the high-pressure limit, so a small molecule at a reactor's pressure can be far slower, and a surface far faster. The rates aren't checked against measurements, and an error of 10 kJ/mol changes one 8-fold at 300 °C. The methods share their entropies, whose error can be tenfold too, and isn't in the spread.", "200 °C": {"log10_of_the_rate_per_s": {"ωB97M-V": -24.7, "PBE0-D3(BJ)": -23.6, "r²SCAN-D4": -22.5, "ωB97M(2)": -25.7, "CCSD(T)": -26.0}, "spread_across_methods_in_powers_of_ten": 3.5, "in_ωB97M-V": {"set_by": "the saddle", "ΔH_kJ_per_mol": 342, "log10_of_the_prefactor_of_exp(−ΔH/RT)_per_s": 13.0}}, "300 °C": {"log10_of_the_rate_per_s": {"ωB97M-V": -18.1, "PBE0-D3(BJ)": -17.1, "r²SCAN-D4": -16.2, "ωB97M(2)": -18.9, "CCSD(T)": -19.1}, "spread_across_methods_in_powers_of_ten": 2.9, "in_ωB97M-V": {"set_by": "the saddle", "ΔH_kJ_per_mol": 341, "log10_of_the_prefactor_of_exp(−ΔH/RT)_per_s": 13.0}}, "400 °C": {"log10_of_the_rate_per_s": {"ωB97M-V": -13.4, "PBE0-D3(BJ)": -12.6, "r²SCAN-D4": -11.8, "ωB97M(2)": -14.1, "CCSD(T)": -14.3}, "spread_across_methods_in_powers_of_ten": 2.5, "in_ωB97M-V": {"set_by": "the saddle", "ΔH_kJ_per_mol": 341, "log10_of_the_prefactor_of_exp(−ΔH/RT)_per_s": 13.0}}}, "species": [{"species": "Si(tBu)F3", "name": "(tert-butyl)trifluorosilane", "formula": "C4H9F3Si", "spin": "singlet", "starts_relaxed": {"by the learned potential": 16, "by DFT, until clearly higher": 1}, "in_PBE0-D3(BJ)": {"bonds_to_the_centre": [{"ligand": "tBu", "count": 1, "distances_Å": {"Si–C": 1.85}, "bond_order": 0.81, "relaxed_force_constant_N_per_m": 300, "ligand's_intrinsic_charge_e": -0.26}, {"ligand": "F", "count": 3, "distances_Å": {"Si–F": 1.582}, "bond_order": 0.68, "relaxed_force_constant_N_per_m": 557, "ligand's_intrinsic_charge_e": -0.55}], "angles_degrees": {"C–Si–F": [112], "F–Si–F": [107]}, "centre's_charge_e": {"intrinsic": 1.91, "Bader": 3.19}, "dipole_moment_D": 2.61, "highest_filled_level_eV": -8.75, "orbital_gap_eV": 8.47, "zero_point_energy_kJ_per_mol": 344.5, "entropy_at_298_K_J_per_mol_K": 393, "strongest_harmonic_infrared_bands_[cm⁻¹,km/mol]": [[419, 59], [883, 186], [958, 346], [3033, 65], [3105, 52]], "atoms_Å": "Si 0.000 0.000 0.000; C 1.969 -1.093 1.593; C 1.518 0.255 1.026; C 1.192 1.220 2.169; C 2.622 0.846 0.145; H 2.868 -0.949 2.202; H 2.215 -1.806 0.803; H 1.206 -1.542 2.232; H 0.870 2.195 1.799; H 2.086 1.375 2.780; H 0.409 0.827 2.821; H 3.524 0.999 0.746; H 2.335 1.812 -0.275; H 2.884 0.181 -0.681; F -1.190 -0.610 0.845; F -0.528 1.354 -0.623; F 0.260 -0.989 -1.207"}}, {"species": "SiHF3", "name": "trifluorosilane", "formula": "HF3Si", "spin": "singlet", "starts_relaxed": {"by the learned potential": 16, "by DFT, until clearly higher": 3}, "in_PBE0-D3(BJ)": {"bonds_to_the_centre": [{"ligand": "H", "count": 1, "distances_Å": {"Si–H": 1.46}, "bond_order": 0.88, "relaxed_force_constant_N_per_m": 318, "ligand's_intrinsic_charge_e": -0.18}, {"ligand": "F", "count": 3, "distances_Å": {"Si–F": 1.573}, "bond_order": 0.69, "relaxed_force_constant_N_per_m": 591, "ligand's_intrinsic_charge_e": -0.55}], "angles_degrees": {"F–Si–F": [108], "F–Si–H": [111]}, "centre's_charge_e": {"intrinsic": 1.83, "Bader": 3.2}, "dipole_moment_D": 1.34, "highest_filled_level_eV": -11.26, "orbital_gap_eV": 11.25, "zero_point_energy_kJ_per_mol": 47.0, "entropy_at_298_K_J_per_mol_K": 278, "strongest_harmonic_infrared_bands_[cm⁻¹,km/mol]": [[414, 66], [828, 40], [849, 79], [992, 492], [2356, 57]], "atoms_Å": "Si 0.000 0.000 0.000; H 1.068 -0.788 -0.609; F 0.428 1.508 0.130; F -0.339 -0.542 1.437; F -1.306 -0.068 -0.873"}}, {"species": "Me2C=CH2", "name": "isobutene", "formula": "C4H8", "smiles": "C=C(C)C", "spin": "singlet"}], "run_times": ["search over shapes, conformers and spins, with the learned potential OrbMol-v2, 3 runs (5 to 17 atoms): 10 to 23 s each on 4 vCPUs (AMD EPYC, Intel Xeon).", "PBE0-D3(BJ) relaxations and vibrations, in the DFT code (17 atoms): 74 s on 8 vCPUs (AMD EPYC).", "single points in four functionals, with PBE0's charges and bond orders, in the DFT code, 2 runs (17 atoms): 71 to 140 s each on 8 vCPUs (AMD EPYC).", "PBE0-D3(BJ) relaxations and vibrations, in the DFT code, 2 runs (5 to 12 atoms): 16 to 36 s each on 4 vCPUs (AMD EPYC).", "single points in four functionals, with PBE0's charges and bond orders, in the DFT code, 2 runs (5 to 12 atoms): 15 to 53 s each on 4 vCPUs (AMD EPYC).", "CCSD(T) in a triple-zeta basis, and MP2 in a quadruple-zeta one, in the DFT code, 2 runs (17 atoms): 238 to 266 s each on 16 vCPUs (AMD EPYC).", "CCSD(T) in a triple-zeta basis, and MP2 in a quadruple-zeta one, in the DFT code (5 atoms): 9 s on 4 vCPUs (AMD EPYC).", "CCSD(T) in a triple-zeta basis, and MP2 in a quadruple-zeta one, in the DFT code (12 atoms): 16 s on 8 vCPUs (AMD EPYC).", "search for the saddle point, with the learned potential OrbMol-v2 (17 atoms): 200 s on 4 vCPUs (AMD EPYC).", "PBE0-D3(BJ) saddle search and vibrations, in the DFT code (17 atoms): 90 s on 8 vCPUs (AMD EPYC)."]}